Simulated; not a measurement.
{"formula": "VOF2", "space_group": "P3_1", "property": "electric field gradients and quadrupole couplings", "method": {"name": "r²SCAN+U (U = 1 eV on V)", "program": "dft", "known_error": "In our tests on 74 crystals, none a known magnet or with a U, 83 quadrupole couplings lay typically 10% from the measured ones, but small ones can be far off, and in four salts with nearly degenerate d orbitals Fe's Mössbauer splittings were mostly 1.6 to 3 times too large."}, "notes": ["The gradients are for atoms at rest. Vzz is the tensor's principal value of largest size. A coupling is the size of eQVzz/h, for the isotope's tabulated quadrupole moment Q (Stone, IAEA, INDC(NDS)-0833, 2021). A site's number counts its element's sites in the structure's order.", "The gradients are those of the magnetic state, whose order, uneven filling of the orbitals or slight distortion can give a site a gradient or an asymmetry that the structure's symmetry forbids. Where it makes a site's atoms differ, the largest is given. An NQR line leaves out the hyperfine field of that order, which would split it.", "The remaining notes are on the crystal's structure and ground state.", "In our tests on five chlorides and bromides, the gap in r²SCAN with a U was up to 1.5 eV too narrow. We have tested no fluoride, whose gap may be several eV too narrow.", "r²SCAN+U can choose the wrong magnetic order, or give one to a crystal that really has none.", "A U can give moments to a compound with one d electron that really has none, as it does the metal SrVO₃, and VO₂, whose ions really pair."], "caution": "Some of these results are doubtful; see the notes after them.", "structure": {"cell": {"a": 5.125, "c": 13.162}, "sites": [["V", "3a", 0.0034, 0.3707, 0], ["V", "3a", 0.0217, 0.3475, 0.4997], ["O", "3a", 0.2515, 0.6866, 0.0943], ["O", "3a", 0.4297, 0.3574, 0.2565], ["F", "3a", 0.0165, 0.764, 0.267], ["F", "3a", 0.0185, 0.9215, 0.7624], ["F", "3a", 0.054, 0.6565, 0.5934], ["F", "3a", 0.602, 0.3282, 0.7589]], "relaxed_in": "r²SCAN+U (U = 1 eV on V)", "starting_structure": "a calculated one from the Alexandria database"}, "values": {"sites": {"V1": {"Vzz_1e21_V_per_m2": -1.83, "asymmetry": 0.47, "Vzz_axis": "at 84° to its shortest bond (to O)", "isotope": "51V", "quadrupole_coupling_size_MHz": 2.3, "highest_NQR_line_MHz": 0.481}, "V2": {"Vzz_1e21_V_per_m2": 2.44, "asymmetry": 0.12, "Vzz_axis": "towards a neighbouring O", "isotope": "51V", "quadrupole_coupling_size_MHz": 3.07, "highest_NQR_line_MHz": 0.656}, "O1": {"Vzz_1e21_V_per_m2": 1.34, "asymmetry": 0.93, "isotope": "17O", "quadrupole_coupling_size_MHz": 0.827, "highest_NQR_line_MHz": 0.221}, "O2": {"Vzz_1e21_V_per_m2": -0.74, "asymmetry": 0.56, "isotope": "17O", "quadrupole_coupling_size_MHz": 0.46, "highest_NQR_line_MHz": 0.131}, "F1": {"Vzz_1e21_V_per_m2": 12.3, "asymmetry": 0.05}, "F2": {"Vzz_1e21_V_per_m2": 10.9, "asymmetry": 0.07}, "F3": {"Vzz_1e21_V_per_m2": 11.2, "asymmetry": 0.36}, "F4": {"Vzz_1e21_V_per_m2": 12.5, "asymmetry": 0.2}}}, "ground_state": {"method": "r²SCAN+U", "program": "dft", "energy_above_hull_meV_per_atom": 18, "magnetic_order": "antiferromagnetic"}, "notes_on_the_results": {"notes": ["By Löwdin's projections, V1's d orbitals hold 3.10 electrons, and dxy + dx²−y² − (dxz + dyz)/2 − dz² is −0.18, with z along the axis of Vzz; V2's d orbitals hold 3.06 electrons, and dxy + dx²−y² − (dxz + dyz)/2 − dz² is +0.35, with z along the axis of Vzz. These counts move charge from anions to cations, so they compare only between sites with like neighbours, and to about 0.03 electron. A positive imbalance makes Vzz more positive, but uneven p orbitals, which aren't counted, often outweigh it.", "Where the asymmetry is near 1, Vzz's sign and axis say little.", "The remaining notes are on the crystal's structure and ground state.", "The crystal lies 18 meV per atom above another structure of this formula, one from our own calculations in space group Cc.", "The electrons with a U may settle in several states, and this is the lowest that a search found in this cell."]}, "run_times": {"this_property": ["r²SCAN+U single point with electric field gradients (48 atoms, 75 k-points, spin-polarised): 3.0 min on 16 vCPUs (Intel Xeon).", "r²SCAN+U single point (48 atoms, 75 k-points, spin-polarised): 3.0 min on 16 vCPUs (Intel Xeon).", "Together these used 94 vCPU-minutes."]}}